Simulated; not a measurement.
{"formula": "ZnSe", "space_group": "F-43m", "property": "the gap in a hybrid that is tuned to an exact condition in this crystal", "method": {"name": "an optimally tuned hybrid, starting from the crystal as relaxed in r²SCAN", "program": "Our DFT code; Quantum ESPRESSO 7.5 and the patched development version 8.0dev_s227 for the tuning; Wannier90 4.0.3", "run_in": "an optimally tuned hybrid with spin–orbit coupling", "in_general": "It is a PBE-based variant of Wing et al.'s hybrid (arXiv:2012.03278). Exact exchange has a share 1/ε∞ at long range. At short range it is tuned until removing an electron from a valence Wannier function costs its level's depth. Elements beyond Ni bring spin–orbit coupling. On 16 simple solids' measured cells, ours missed measured gaps by 0.13 eV on average, 0.4 at worst, allowing for omitted zero-point motion. Quantum ESPRESSO gives the energies, Wannier90 the function, pydefect the images' term and our DFT code the bands. Our own scripts find the share and the function's level and spread, and take spin–orbit coupling and off-mesh edges from a simpler hybrid.", "caveats": ["With r²SCAN's permittivity in place of a hybrid's, this version's gaps lay 0.1 eV under the published method's on average in 16 solids, and 0.3 eV under at most."]}, "notes": ["The crystal as relaxed in r²SCAN was calculated, with no atom moved, in a hybrid based on PBE whose share of exact exchange changes smoothly with the distance between electrons, from one value to another, and is half-way at 1.3 Å. That distance, set by a range parameter of 0.2 per bohr, is held fixed. Quantum ESPRESSO and Wannier90 tuned the share, and our DFT code gave the bands.", "The share at short range was tuned on a Wannier function of the topmost isolated valence bands (3 per formula unit), the one whose mean level was highest in a first trial. Its centre is at Se, and its spread is 3.15 Å²."], "structure": {"cell": {"a": 5.666}, "sites": [["Zn", "4a", 0, 0, 0], ["Se", "4c", 0.25, 0.25, 0.25]], "relaxed_in": "r²SCAN", "starting_structure": "a measured one from the Crystallography Open Database"}, "values": {"band_gap_by_the_optimally_tuned_hybrid_in_eV": 2.83, "excess_of_the_least_direct_gap_over_the_band_gap_by_the_optimally_tuned_hybrid_in_eV": 0, "tuned_share_of_exact_exchange_at_short_range_in_%": 33.6, "spread_of_the_Wannier_function_that_it's_tuned_on_in_Å²": 3.15}, "notes_on_the_results": {"notes": ["At long range the share is 15.6%, the inverse of the electronic permittivity, which by perturbation theory in r²SCAN is 6.41.", "In exact theory, taking an electron out of the highest filled level costs just that level's depth. A solid's bands are too spread out to show whether a hybrid obeys this, so it is asked of the function. In a cell of 32 atoms, with 0.36 eV added for the hole's periodic images, taking the electron out cost 0.13 eV more than the depth at a share of 26%, and 0.01 eV less than the depth at a share of 34%. A straight line through those gives the tuned share, 33.6%. An error of a tenth in the images' term would move that by 2.2 points.", "Band gap in the tuned hybrid, with spin–orbit coupling: 2.83 eV, direct, at Γ. Without the coupling the band gap is 2.97 eV."]}, "run_times": {"this_calculation": ["Our DFT code, r²SCAN DFPT permittivity and Born charges with their ground state (2 atoms, 7×7×7 k-mesh, 8×8×8 k-mesh for the field's response in a reduced basis): 30 s on 4 vCPUs (Intel Xeon 6975P-C).", "pydefect, image-charge correction: 2 s on 4 vCPUs (AMD EPYC).", "Our DFT code, PBE-based global hybrid single point (2 atoms, 6×6×6 k-mesh): 3 s on 16 vCPUs (Intel Xeon).", "Our DFT code, range-separated hybrid single point (2 atoms, 6×6×6 k-mesh): 20 s on 16 vCPUs (Intel Xeon).", "Our DFT code, r²SCAN+SOC single point with band energies (2 atoms, 5×5×5 k-mesh, with a search for the band edges over many further k-points): 7 s on 4 vCPUs (Intel Xeon 6975P-C).", "Our DFT code, PBE-based global hybrid+SOC single point (2 atoms, 6×6×6 k-mesh): 19 s on 16 vCPUs (Intel Xeon)."]}}